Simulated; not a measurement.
{"formula": "C7H5N3O", "space_group": "P2_1/c", "property": "electric field gradients and quadrupole couplings", "method": {"name": "r²SCAN+rVV10", "program": "dft", "known_error": "In our tests on 74 crystals, 83 quadrupole couplings of various elements lay typically 10% from the measured ones, and within 25% four times in five, though small ones can be far off."}, "notes": ["The gradients are for atoms at rest. Vzz is the tensor's principal value of largest size. A coupling is the size of eQVzz/h, for the isotope's tabulated quadrupole moment Q (Stone, IAEA, INDC(NDS)-0833, 2021). A site's number counts its element's sites in the structure's order.", "Our tests had no ²H, and no ¹⁴N in a molecule. Where water or a CH₃, NH₃ or NH₄ group turns, a measured coupling is an average, and can be far smaller.", "The remaining notes are on the crystal's structure and ground state.", "In a crystal of molecules, the gap in r²SCAN+rVV10 was typically 35 to 45% narrower than by G₀W₀ in our tests."], "caution": "Some of these results are doubtful; see the notes after them.", "values": {"sites": {"C1": {"Vzz_1e21_V_per_m2": 2.76, "asymmetry": 0.7}, "C2": {"Vzz_1e21_V_per_m2": 3.25, "asymmetry": 0.77}, "C3": {"Vzz_1e21_V_per_m2": -3.41, "asymmetry": 0.07}, "C4": {"Vzz_1e21_V_per_m2": 2.22, "asymmetry": 0.82}, "C5": {"Vzz_1e21_V_per_m2": 3.37, "asymmetry": 0.1}, "C6": {"Vzz_1e21_V_per_m2": -1.39, "asymmetry": 0.79}, "C7": {"Vzz_1e21_V_per_m2": 3.72, "asymmetry": 0.18}, "H1": {"Vzz_1e21_V_per_m2": 2.77, "asymmetry": 0.07, "isotope": "2H", "quadrupole_coupling_size_MHz": 0.192, "highest_NQR_line_MHz": 0.147}, "H2": {"Vzz_1e21_V_per_m2": 2.77, "asymmetry": 0.08, "isotope": "2H", "quadrupole_coupling_size_MHz": 0.191, "highest_NQR_line_MHz": 0.147}, "H3": {"Vzz_1e21_V_per_m2": 2.84, "asymmetry": 0.05, "isotope": "2H", "quadrupole_coupling_size_MHz": 0.196, "highest_NQR_line_MHz": 0.15}, "H4": {"Vzz_1e21_V_per_m2": 1.41, "asymmetry": 0.39, "isotope": "2H", "quadrupole_coupling_size_MHz": 0.098, "highest_NQR_line_MHz": 0.083}, "H5": {"Vzz_1e21_V_per_m2": 2.86, "asymmetry": 0.03, "isotope": "2H", "quadrupole_coupling_size_MHz": 0.197, "highest_NQR_line_MHz": 0.149}, "O": {"Vzz_1e21_V_per_m2": 19.7, "asymmetry": 0.21, "isotope": "17O", "quadrupole_coupling_size_MHz": 12.2, "highest_NQR_line_MHz": 3.63}, "N1": {"Vzz_1e21_V_per_m2": -8.7, "asymmetry": 0.03, "Vzz_axis": "towards a neighbouring C", "isotope": "14N", "quadrupole_coupling_size_MHz": 4.3, "highest_NQR_line_MHz": 3.26}, "N2": {"Vzz_1e21_V_per_m2": -7.76, "asymmetry": 0.22, "Vzz_axis": "at 58° to its shortest bond (to C)", "isotope": "14N", "quadrupole_coupling_size_MHz": 3.84, "highest_NQR_line_MHz": 3.09}, "N3": {"Vzz_1e21_V_per_m2": -11.8, "asymmetry": 0.25, "Vzz_axis": "at 41° to its shortest bond (to C)", "isotope": "14N", "quadrupole_coupling_size_MHz": 5.84, "highest_NQR_line_MHz": 4.74}}}, "structure": {"cell": {"a": 3.636, "b": 16.937, "c": 10.485, "beta": 95.47}, "sites": [["C", "4e", 0.0217, 0.1889, 0.1369], ["C", "4e", 0.0559, 0.0578, 0.194], ["C", "4e", 0.1305, 0.1471, 0.6854], ["C", "4e", 0.2164, 0.2124, 0.2514], ["C", "4e", 0.257, 0.0757, 0.3099], ["C", "4e", 0.2876, 0.2036, 0.7762], ["C", "4e", 0.3371, 0.1537, 0.3395], ["H", "4e", 0.02, 0.4975, 0.3312], ["H", "4e", 0.0771, 0.7316, 0.4354], ["H", "4e", 0.3431, 0.0287, 0.3761], ["H", "4e", 0.3001, 0.6008, 0.5195], ["H", "4e", 0.4911, 0.1689, 0.4296], ["O", "4e", 0.4651, 0.604, 0.6067], ["N", "4e", -0.0063, 0.1035, 0.6103], ["N", "4e", 0.0579, 0.6135, 0.3909], ["N", "4e", 0.4866, 0.1822, 0.8795]], "relaxed_in": "r²SCAN+rVV10", "starting_structure": "a measured one from the Crystallography Open Database"}, "ground_state": {"method": "r²SCAN+rVV10", "program": "dft", "energy_above_hull_meV_per_atom": 383, "magnetic_order": "none"}, "notes_on_the_results": {"notes": ["By Löwdin's projections, N1's p orbital along the axis of Vzz holds 1.49 electrons, and the two across it 1.09 each on average; N2's p orbital along the axis of Vzz holds 1.53 electrons, and the two across it 1.18 each on average; N3's p orbital along the axis of Vzz holds 1.54 electrons, and the two across it 1.02 each on average. These counts move charge from anions to cations, so they compare only between sites with like neighbours, and to about 0.03 electron. In our tests such counts followed large changes of a gradient, but not always those of about 10%.", "Where the asymmetry is near 1, Vzz's sign and axis say little.", "The remaining notes are on the crystal's structure and ground state.", "Its volume ends 8% smaller than in the measured structure from which it began. The calculation leaves out thermal and zero-point expansion."]}, "run_times": {"this_property": ["r²SCAN+rVV10 single point with electric field gradients (64 atoms, 72 k-points): 48 s on 16 vCPUs (Intel Xeon).", "r²SCAN+rVV10 single point (64 atoms, 72 k-points): 54 s on 16 vCPUs (Intel Xeon).", "Together these used 27 vCPU-minutes."]}}